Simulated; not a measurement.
{"formula": "CaHfO3", "space_group": "P4mm", "property": "large polarons", "method": {"name": "r²SCAN, by Fröhlich's model and Feynman's solution of it, from the band masses, the Born charges and the vibrations at Γ", "program": "dft", "known_error": "In our tests on six simple semiconductors and halides, the electrons' coupling lay within 20% of the value that follows from measurements in five (listed by Devreese, arXiv:cond-mat/0004497) and was half of it in CuCl (whose measured phonon we took from memory), and holes, edges of d or f bands and compounds of Pb, Bi or Po weren't tested."}, "notes": ["Spin–orbit coupling is left out. Where an edge is made of the levels of Hf, other than s levels, it can change that carrier's mass severalfold, and the other values change with the mass.", "Masses are in electron masses, at the polar phonons' energy from each band edge, and α is the Fröhlich coupling. The model leaves out short-range forces, which can trap a carrier whatever its α.", "The remaining notes are on the crystal's structure and ground state.", "The gap in r²SCAN is typically 20 to 30% too narrow, by our tests."], "caution": "The crystal's structure or ground state is in some doubt; see the notes after the results.", "structure": {"cell": {"a": 4.041, "c": 4.233}, "sites": [["Ca", "1a", 0, 0, 0], ["Hf", "1b", 0.5, 0.5, 0.6009], ["O", "1b", 0.5, 0.5, 0.136], ["O", "2c", 0.5, 0, 0.6801]], "relaxed_in": "r²SCAN", "starting_structure": "a guess, made by putting other elements into a known structure and scaling its cell"}, "values": {"electron_frohlich_coupling": 2.89, "electron_polaron_binding_meV": 180, "electron_polaron_mass_m_e": 1.2, "hole_frohlich_coupling": 5.35, "hole_polaron_binding_meV": 344, "hole_polaron_mass_m_e": null, "mean_longitudinal_polar_phonon_meV": 59}, "ground_state": {"method": "r²SCAN", "program": "dft", "energy_above_hull_meV_per_atom": 131, "magnetic_order": "none"}, "notes_on_the_results": {"notes": ["ε∞ is 3.88 and ε₀ is 41.0, and 1/ε∞ − 1/ε₀, as a mean over directions, is 0.230. The longitudinal polar modes that screen most lie between 17 and 96 meV. One mean stands for them only roughly.", "Electrons, at Γ: the conductivity mass is 0.62, and α uses ⟨√m⟩² = 0.64, over 2 bands. Summed over the polar modes, α is 2.89, and with a mean phonon of 60 meV the length √(ħ/2mω) is 10.0 Å. The polaron is bound by 180 meV, and its mass is 1.2. With the band's anisotropy, the coupling is taken to add to the polaron's mass as α = 3.23 would in a round band. The bands' mixing, which is left out, would make the polaron heavier. By direction and band, the masses run from about 0.45 to 2.5 or more, so one mass stands for them only roughly.", "Holes, at R: the conductivity mass is 1.6, and α uses ⟨√m⟩² = 2.1. Summed over the polar modes, α is 5.35, and with a mean phonon of 59 meV the length √(ħ/2mω) is 5.5 Å. The polaron is bound by 344 meV, and its mass is 22. With the band's anisotropy, the coupling is taken to add to the polaron's mass as α = 6.93 would in a round band. By direction and band, the masses run from about 1.1 to 20 or more, so one mass stands for them only roughly. The polaron's mass counts as no value, since at so strong a coupling it rises steeply with any error in α, and the carrier may trap itself.", "The remaining notes are on the crystal's structure and ground state.", "The crystal's relaxation moved far from the starting structure.", "The crystal lies 131 meV per atom above another structure of this formula, one from the Materials Project in space group Pnma."]}, "run_times": {"this_property": ["r²SCAN DFPT Γ-point phonons, permittivity and Born charges with their ground state (5 atoms, 128 k-points, further k-points of its own for the field's response): 14 s on 4 vCPUs (AMD EPYC).", "r²SCAN single point with band energies, 2 runs (5 atoms, 128 k-points): 5 s (bands at 49 k-points) and 5 s (bands at 56 k-points) on 4 vCPUs (AMD EPYC).", "Together these used 96 vCPU-seconds."]}}